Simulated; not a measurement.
{"formula": "CaRhO3", "space_group": "Cmcm", "property": "vacancy", "of": {"defect": "Ca vacancy", "charge": 0}, "method": {"name": "r²SCAN supercell, relaxed in a fixed cell", "program": "dft", "known_error": "In 25 pure metals the vacancy's energy was 0.3 eV from the measured one on average and up to 1.1 eV off; no alloy or metallic compound was checked, and of magnetic compounds only two oxides, whose O vacancies were 0.3 and 0.9 eV too high."}, "notes": ["It is in a ferromagnetic supercell of 60 atoms that repeats every 9.3 Å.", "In the compound the chemical potential of Ca is at most its element's, and wherever it is lower, the vacancy costs less by as much.", "The remaining notes are on the crystal's structure and ground state.", "Without a U, r²SCAN can turn an insulating oxide or halide with moments into a metal.", "r²SCAN can give a metal moments that are too large, or that the real one lacks, and can choose the wrong order."], "caution": "The crystal's structure or ground state is in some doubt; see the notes after the results.", "structure": {"cell": {"a": 3.107, "b": 9.788, "c": 7.288}, "sites": [["Ca", "4c", 0, 0.2504, 0.25], ["Rh", "4a", 0, 0, 0], ["O", "4c", 0, 0.9244, 0.25], ["O", "8f", 0, 0.3732, 0.5522]], "relaxed_in": "r²SCAN", "starting_structure": "a calculated one from the Materials Project"}, "values": {"formation_energy_with_its_atom_put_in_its_element_eV": 7.46, "the_same_with_no_atom_moved_eV": 8.04, "element_as": "fcc Ca (space group Fm-3m)", "change_of_net_moment_muB": 2.0}, "ground_state": {"method": "r²SCAN", "program": "dft", "energy_above_hull_meV_per_atom": 0, "magnetic_order": "ferromagnetic", "kind_of_order_is_decided_in_this_method": false}, "notes_on_the_results": {"notes": ["Relaxing moves the nearest atoms: 8 O by 0.07 Å outwards on average.", "A learned potential (PET-OMat) gave DFT its first guess, and found no other low minimum by pushing the atoms around this vacancy.", "The remaining notes are on the crystal's structure and ground state.", "The magnetic order is undecided, since the lowest states are too close to rank with confidence.", "The ground state leaves out spin–orbit coupling, which is strong on Rh, and can change or remove the moments, and with them the order and any gap."]}, "run_times": {"this_property": ["The learned potential PET-OMat, relaxations of a supercell with a vacancy (59 atoms, 1 defect position): 52 s on 16 vCPUs (AMD EPYC).", "r²SCAN relaxation in a fixed cell, 2 runs (3×3×3 k-mesh, spin-polarised, 4 steps): 47 s (60 atoms) and 52 s (59 atoms) on 16 vCPUs (AMD EPYC).", "r²SCAN single point, 3 runs (spin-polarised): from 41 s (59 atoms, 3×3×3 k-mesh) to 3.0 min (59 atoms, 240 k-points) on 16 vCPUs (AMD EPYC), summing to 4.8 min.", "r²SCAN single point (10 atoms, 162 k-points, spin-polarised): 14 s on 4 vCPUs (AMD EPYC).", "Together these used 2.0 vCPU-hours.", "Its runs, timed or not, include those on the perfect crystal, but not any shared ones behind its element's energy."]}}